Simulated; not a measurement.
{"formula": "ZnCrSiO5", "space_group": "P-1", "property": "effective masses", "method": {"name": "r²SCAN+U without spin–orbit coupling or phonons, as the bare bands' conductivity masses, averaged over each edge's carriers at 300 K", "program": "The DFT code and BoltzTraP2 26.3.1", "known_error": "We have no test on magnets, whose masses depend strongly on the functional and the U."}, "notes": ["A carrier's mass is the harmonic mean over directions.", "The distance to the next band is the least at one k-point, among the states within 0.1 eV of the edge.", "A density-of-states mass is that of one band with both spins which would hold as many carriers.", "The moments are held in their order, which a real crystal may have lost at 300 K. Another order, even of nearly the same energy, can halve or double a heavy mass.", "These masses can depend strongly on the U, and with the same U two codes differed by a quarter in one of our tests. Real carriers in such a crystal may hop as small polarons, which are left out.", "Coordinates of k are in the reciprocal axes of the conventional cell.", "The remaining notes are on the crystal's structure and ground state.", "r²SCAN+U can choose the wrong magnetic order, or give one to a crystal that really has none."], "caution": "Some of these results are doubtful; see the notes after them.", "structure": {"cell": {"a": 5.247, "b": 5.332, "c": 6.948, "alpha": 107.31, "beta": 107.8, "gamma": 98.52}, "sites": [["Zn", "2i", 0.2626, 0.6344, 0.2412], ["Cr", "1a", 0, 0, 0], ["Cr", "1b", 0, 0, 0.5], ["Si", "2i", 0.3206, 0.6314, 0.7471], ["O", "2i", 0.0868, 0.938, 0.256], ["O", "2i", 0.1305, 0.6715, 0.8958], ["O", "2i", 0.2278, 0.7483, 0.554], ["O", "2i", 0.32, 0.3082, 0.6546], ["O", "2i", 0.3495, 0.2483, 0.1063]], "relaxed_in": "r²SCAN+U (U = 1 eV on Cr)", "starting_structure": "a calculated one from the Alexandria database"}, "values": {"electron_mass_mₑ": 1.9, "electron_masses_by_direction_mₑ": {"at 5° from c": 1.2, "at 27° from [111]": 1.4, "at 2° from [1−10]": 22}, "electron_density_of_states_mass_mₑ": 1.8, "effective_density_of_conduction_states_at_300_K_per_cm3": 6.2e+19, "conduction_bottom_at": "zone-boundary point k = (0, 0.5, 0)", "distance_to_the_next_conduction_band_of_its_spin_eV": 1.22, "distance_to_the_conduction_bottom_of_the_other_spin_eV": 1.92, "hole_mass_mₑ": 2.3, "hole_masses_by_direction_mₑ": {"at 11° from c": 1.4, "at 8° from a": 3.0, "at 4° from the normal to the ac plane": 4.0}, "hole_density_of_states_mass_mₑ": 2.9, "effective_density_of_valence_states_at_300_K_per_cm3": 1.3e+20, "valence_top_at": "near k = (−0.04, 0.4, 0.31)", "distance_to_the_next_valence_band_of_its_spin_eV": 0.07, "distance_to_the_valence_top_of_the_other_spin_eV": 0.58}, "ground_state": {"method": "r²SCAN+U", "program": "dft", "energy_above_hull_meV_per_atom": 90, "magnetic_order": "ferromagnetic", "kind_of_order_is_decided_in_this_method": false}, "notes_on_the_results": {"notes": ["The gap of these bands, 0.30 eV, is well under HSE06's, 1.64, but HSE06 can overstate the gaps of such compounds, so either may be the nearer.", "The real crystal may be a metal, without these band edges.", "The remaining notes are on the crystal's structure and ground state.", "The magnetic order is undecided, since the lowest states are too close to rank with confidence.", "The gap depends on the order: in r²SCAN+U and on the same k-points, another state, with opposed spins and no net moment, has a gap that is 0.21 eV wider.", "In our tests on oxides of tetravalent or pentavalent Cr, so narrow a gap in r²SCAN with a U was typically a quarter of HSE06's. So it may be several times too narrow, though the only one that we could set against measurement was too wide."]}, "run_times": {"this_property": ["r²SCAN+U single point with band energies, 6 runs (16 atoms, 280 k-points, spin-polarised): from 23 s (bands at 1 k-point) to 44 s (bands at 320 k-points) on 16 vCPUs (AMD EPYC), summing to 3.5 min.", "BoltzTraP2, band interpolation and Boltzmann transport (16 atoms, 5 bands, 688 irreducible k-points): 12 s on 4 vCPUs (Intel Xeon).", "Together these used 56 vCPU-minutes."]}}